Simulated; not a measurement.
{"fragment": "TiBr4", "formula": "TiBr4", "covered_by": "CH3CH(CH2)CH3*, 5 in the cell, or 3.7 a nm²", "abbreviations": {"CH3CH(CH2)CH3": "isobutyl, C4H9"}, "face": "γ-TiAl(110)", "about": "Part of a network of reactions for the thermal atomic layer deposition of TiAl on itself. The slab was cut from the crystal at rev-vdW-DF2's lattice (a = 2.808, c = 4.064 Å), and is 8.4 Å thick, with its lowest 57% of atoms held and Al outermost. Its indices are those of the usual four-atom cell, whose a is √2 times that one. In rev-vdW-DF2 it had the lowest surface energy, by only 1 to 3%, of 8 endings of 5 low-index faces that aren't polar, each in its smallest cell, at chemical potentials midway between those of the film's equilibria with its two neighbouring solids. In rev-vdW-DF2's tests of this slab with Cl, CO and an adatom, a finer k-mesh than the energies' moved an energy of adsorption by up to 0.02 eV (1.3%), a wider cell (where the site was the same) by 0.02 eV (1.4%), and more held layers by 0.09 eV (6.0%), where the percentages are of those energies' mean size. The film is taken to be this form of the crystal, though it may grow in another, or be amorphous. The clean slab has no moment in rev-vdW-DF2, but r²SCAN+rVV10 has a magnetic state that is 5 meV an atom lower, which isn't used.", "method": "Plane-wave PAW DFT in our DFT code. rev-vdW-DF2 made the structures and vibrations, from starts that learned potentials proposed, and r²SCAN+rVV10, optB88-vdW and RPBE are single points on those structures. optB88-vdW is close kin to rev-vdW-DF2, so their agreement shows little. RPBE has no dispersion, so it binds large fragments too weakly, to the slab and to each other. A star marks what is adsorbed. Energies are electronic, with no zero-point energy unless they say so. PET-MAD ran with D3 dispersion. The slab is Al48Ti36, with its lowest 48 atoms held, in a cell of 1.37 nm² by 30 Å, with a dipole correction. Its k-mesh is 2×2 shifted for structures and 3×3 for energies, which are extrapolated from a Gaussian smearing of 0.2 eV. Each energy had a search for lower electronic states. rev-vdW-DF2's also tested for a magnet, and the other methods have spin only where it found one. In a bond or a structure the slab's atoms are marked (s) and the layer's (l), and z is from the slab's highest atom under the layer alone. Atoms count as bonded within 1.22 times the sum of their covalent radii plus 0.1 Å, and hollows of different stacking aren't told apart. Wavenumbers are with the slab held still, so by the reduced mass the stretch of a bond to one of its atoms is too low, by up to about half where that atom is much the lighter. The layer is held still too, so the stretch of a heavy atom's bond to one of its light atoms can be several times too low. The layer's copies are spectators, and whatever the equation names is added to them. Every structure has that same count, which stay whole on the slab but are arranged anew, and its energy is taken against the layer alone, as its own search arranged it, which needn't be the lowest way. What is added can squeeze the spectators into the rest of a small cell, which can cost more than on a wide face at this coverage. Only a metal atom that is added, bare or in a complex, may bond to spectators, and not if one of its ligands is their like. Any other bond to one counts as another species, and so as another step. Whether such a layer would form, or last at a process's temperature, isn't tested here.", "the_layer_alone_in_rev-vdW-DF2": {"copies_by_their_bonds": {"C to 1 Al": 4, "C to 1 Al; C to 1 Al and 2 Ti; H to 1 Ti (×2)": 1}, "it_rebuilds_the_face": "It moves atoms of the slab by up to about 1.4 Å."}, "known_errors": ["Against 9 binding energies of H, O and small molecules on Ru, Rh and Ir, derived from measurements, the mean absolute error was 0.33 eV (29% of the mean size) in rev-vdW-DF2, 0.49 (43%) in r²SCAN+rVV10, 0.33 (29%) in optB88-vdW and 0.29 (25%) in RPBE. In rev-vdW-DF2, all of them were too strong. RPBE's error is mostly that of NH₃ and two alkanes, which it binds too weakly or not at all. In rev-vdW-DF2, 7 differences between them of over 0.2 eV (0.61 on average) were 25% off, and 100% had the right sign. So rev-vdW-DF2 missed our pass mark (0.2 eV and 25%, with differences under 50% off and 85% right in sign). Trends between faces are barely tested. No measured case had a halogen, a precursor or a large ligand, or was on Mo or a compound.", "In all 26 whole reactions that were checked against tabulated enthalpies (of metal halides, carbonyls and RuO₄), all four methods put the way from the gaseous precursor to the film too far uphill, by a mean 1.6 to 1.9 eV a molecule (47% to 57% of the mean size). Their spread doesn't show this error, and how it's shared among the steps is unknown.", "That check is of clean faces. Among spectators only two values were checked, water's binding among O on Ru and CO's barrier to burning among O on Rh (with 0.44 of a layer, against the measured 0.5), and the mean absolute error was 0.18 eV (20% of the mean size) in rev-vdW-DF2, 0.33 (37%) in r²SCAN+rVV10, 0.18 (21%) in optB88-vdW and 0.27 (30%) in RPBE. These are too few for a pass.", "A lower arrangement may exist. A fragment that is no step's reactant has seldom had such a start.", "Of 161 random states and tops on covered faces, a search twice as long from another seed found one lower by over 0.1 eV for 29 (18%), by 1.12 eV at most, and only a higher one for 25. It found one for 1 of the 2 that had none.", "In 14 random cases with no spin in the narrower cells, VASP's r²SCAN+rVV10 gave the saddles' heights over their two ends within 0.008 eV of this program's on average (1.0% of their mean size), and 0.04 eV at worst."], "search": "The learned potential PET-MAD relaxed 112 starts, and then 64 changes to the lowest. The starts brought the free molecule down onto the layer or into a hole in it, or took its poses from the clean face, so a lower form may lie behind a barrier. Some were set aside, as one of the slab's atoms left its site (14 starts); it broke up (3 starts). Another learned potential relaxed the lowest again. DFT relaxed 6 of the proposed structures.", "reaction": "TiBr4(g) → TiBr4*", "its_energy_eV": {"covered": {"rev-vdW-DF2": -0.43, "r²SCAN+rVV10": -0.43, "optB88-vdW": -0.61, "RPBE": 0.14, "range": "0.75 eV, 186% of their mean size (0.18 eV without RPBE)", "signs": "differ, but only by RPBE's"}, "clean": {"rev-vdW-DF2": -2.39, "r²SCAN+rVV10": -2.56, "optB88-vdW": -2.42, "RPBE": -1.18}}, "rise_from_the_clean_face_eV": {"rev-vdW-DF2": 1.96, "r²SCAN+rVV10": 2.13, "optB88-vdW": 1.8, "RPBE": 1.32, "range": "0.81 eV, 45% of their mean size (0.33 eV without RPBE)", "signs": "agree"}, "entrance": {"about": "A rough estimate of what it costs to get through the layer. PET-MAD pressed the molecule through the layer onto the slab and lifted it off in several ways, and DFT relaxed only the highest point of the lowest one or two, with the height of its centre held and springs that keep its bonds from stretching far, which can raise it. A point whose layer then moved by over 0.8 Å is passed over, so the easiest way in may be lower. It lay 2.5 Å from the slab. That is no saddle, it includes any rearranging of the layer, and the factor has no entropy. The layer moved by up to 0.5 Å in that relaxation, so a point further in may lie higher.", "above_the_free_molecule_eV": {"r²SCAN+rVV10": 1.07, "optB88-vdW": 0.77, "RPBE": 3.32, "signs": "agree"}, "°C": [200, 300, 400], "log10_Boltzmann_factor": {"rev-vdW-DF2": [-11.3, -9.3, -7.9], "r²SCAN+rVV10": [-11.4, -9.4, -8.0], "optB88-vdW": [-8.2, -6.8, -5.8], "RPBE": [-35.4, -29.2, -24.9], "range": [27.2, 22.4, 19.1], "range_without_RPBE": [3.2, 2.6, 2.2]}}, "in_rev-vdW-DF2": {"bonded": "it lies clear of the slab", "bonded_on_the_clean_face": "Ti to 4 Al and 1 Ti; Br to 1 Al (×4)", "bonds_to_the_slab_Å": "none, and the nearest contact is 6.04 Å", "own_bonds_Å": {"Ti1–Br2": 2.33, "Ti1–Br3": 2.35, "Ti1–Br4": 2.35, "Ti1–Br5": 2.35}, "bader_charge_e": -0.15, "bader_charges_e": {"Ti1": 1.73, "Br2": -0.46, "Br3": -0.47, "Br4": -0.48, "Br5": -0.47}, "work_function_eV": {"the_layer_alone": 4.2, "with_it": 4.8}, "moment_of_the_cell_μB": 0.17, "wavenumbers_cm-1": "8 9 15 19 23 26 65 67 83 83 85 209 362 367 379", "to_the_nearest_spectators_Å": ["Br4–H(l) 3.07", "Br4–H(l) 3.08", "Br4–H(l) 3.21"], "structure_Å": "Ti1 0.00 0.00 6.53; Br2 -0.72 0.24 8.74; Br3 0.22 -2.28 6.00; Br4 -1.55 1.00 5.07; Br5 2.07 1.05 6.23; H(l) -2.15 -0.97 2.79; H(l) 0.82 1.60 3.19; H(l) -2.61 3.43 3.25"}, "notes": ["TiBr4* is bound differently on the clean face (Ti to 4 Al and 1 Ti; Br to 1 Al (×4)), so the two faces' values are of unlike states."], "doubts": ["Some of these results are doubtful; see the notes after them."], "notes_on_the_results": {"doubts": ["TiBr4*, with the layer, moves an atom of the slab by about 1.38 Å, so it doesn't simply lie on the face as that was cut.", "TiBr4* has a moment, but r²SCAN+rVV10 would make the whole slab a magnet. So that method ran without spin, and its energy includes rev-vdW-DF2's change with spin, of -0.00 eV.", "TiBr4* has a moment in RPBE that differs from rev-vdW-DF2's by over 2 μB, so that energy may include the slab's own magnetism.", "TiBr4* had the program's warning on its electronic state: unconfirmed state.", "In rev-vdW-DF2 1 of 6 starts of TiBr4* didn't stay as they were. The lowest of those became TiBr3* + Br*, 0.69 eV below the given state, which may be short-lived."]}, "run_times": ["a search for a fragment's layers with the learned potential PET-MAD (214 atoms): 9,742 s on 16 vCPUs (AMD EPYC).", "anneals by molecular dynamics, and relaxations with a learned potential, and not DFT (149 atoms): 112 s on one shared H100.", "relaxations with a learned potential, and not DFT, 2 runs (149 to 154 atoms): 2 s each on one shared H100.", "rev-vdW-DF2 relaxation of a slab in our DFT code, 10 runs (149 to 154 atoms): 133 to 2,205 s each on 16 vCPUs (AMD EPYC, Intel Xeon).", "rev-vdW-DF2 single point on a slab in our DFT code, with a search for lower electronic states, 6 runs (149 to 154 atoms): 43 to 1,130 s each on 16 vCPUs (AMD EPYC, Intel Xeon).", "a search for a fragment's poses with the learned potential PET-MAD (89 atoms): 1,091 s on 16 vCPUs (AMD EPYC).", "a search for a fragment's poses among spectators with the learned potential PET-MAD (154 atoms): 4,762 s on 16 vCPUs (Intel Xeon).", "r²SCAN+rVV10 single point on a slab in our DFT code, with a search for lower electronic states, 4 runs (149 to 154 atoms): 192 to 374 s each on 16 vCPUs (AMD EPYC, Intel Xeon).", "optB88-vdW single point on a slab in our DFT code, with a search for lower electronic states, 2 runs (149 atoms): 78 to 149 s each on 16 vCPUs (AMD EPYC, Intel Xeon).", "RPBE single point on a slab in our DFT code, with a search for lower electronic states, 2 runs (149 atoms): 63 to 93 s each on 16 vCPUs (AMD EPYC).", "rev-vdW-DF2 single point on a slab in our DFT code, with a search for lower electronic states, 2 runs (154 atoms): 260 to 445 s each on 32 vCPUs (AMD EPYC, Intel Xeon).", "rev-vdW-DF2 force constants of an adsorbate by finite differences in our DFT code (154 atoms): 1,275 s on 16 vCPUs (Intel Xeon).", "optB88-vdW single point on a slab in our DFT code, with a search for lower electronic states, 2 runs (154 atoms): 227 to 580 s each on 32 vCPUs (AMD EPYC, Intel Xeon).", "RPBE single point on a slab in our DFT code, with a search for lower electronic states, 2 runs (154 atoms): 448 to 1,164 s each on 32 vCPUs (AMD EPYC).", "rev-vdW-DF2 relaxation with a molecule's height held in our DFT code, with the learned potential PET-MAD choosing the steps, 2 runs (154 atoms): 353 to 615 s each on 16 vCPUs (AMD EPYC, Intel Xeon)."]}